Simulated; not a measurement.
{"formula": "MgFe(SeO4)2", "space_group": "I-4m2", "property": "lattice thermal conductivity", "of": {"temperature_K": 300}, "method": {"name": "the phonons' Boltzmann equation with three-phonon, four-phonon and isotope scattering but none by spins, and wave-like tunnelling between branches, on forces from r²SCAN+U", "program": "The DFT code, phono3py 4.13 and FourPhonon 1.3, with our own scripts for the force constants", "known_error": "In our tests near 300 K, some in PBEsol, crystals that were too anharmonic for this method or had imaginary modes came out at 0.3 to 4 times the measured value."}, "notes": ["The crystal is taken as perfectly ordered, and any mixing of its elements on one kind of site, as in a solid solution, would usually lower the conductivity, and greatly if their masses differ widely.", "An element's sites are numbered in the order in which the structure lists them.", "Wavevectors q are in the reciprocal axes of the conventional cell.", "The remaining notes are on the crystal's structure and ground state.", "In our tests on oxides, the gap in r²SCAN with a U missed measured ones by 0.5 eV on average, and was about as often too wide as too narrow.", "r²SCAN+U can choose the wrong magnetic order, or give one to a crystal that really has none."], "caution": "Some of these results are doubtful; see the notes after them.", "values": {"conductivity_W_per_m_K": null}, "structure": {"cell": {"a": 6.816, "c": 6.03}, "sites": [["Mg", "2a", 0, 0, 0], ["Fe", "2c", 0, 0.5, 0.25], ["Se", "2b", 0, 0, 0.5], ["Se", "2d", 0, 0.5, 0.75], ["O", "8i", 0.1837, 0, 0.677], ["O", "8i", 0.3149, 0, 0.0749]], "relaxed_in": "r²SCAN+U (U = 2.5 eV on Fe)", "starting_structure": "a calculated one from the Alexandria database"}, "ground_state": {"method": "r²SCAN+U", "program": "dft", "energy_above_hull_meV_per_atom": 132, "magnetic_order": "antiferromagnetic"}, "notes_on_the_results": {"notes": ["The conductivity isn't settled, since at 300 K the calculated widths of its phonons are on average 8.0% of their frequencies, and we trust this perturbation theory only up to 8%. The fitted force constants give no imaginary phonon.", "The solution itself came to 1.68 W/(m K), as a mean over directions. That and the figures below may be far off, and count as no values. In our tests, crystals that were too anharmonic mostly came out at 0.4 to 0.9 times their measured conductivities, but CuI at 4 times. The force constants were fitted to the forces in 58 randomly displaced supercells, with Born charges found by perturbation theory with PBEsol+U, on the crystal as relaxed in that, with a U of 3.5 eV on Fe.", "By direction, the solution came to 1.73 W/(m K) in the plane of a and b, and 1.58 along c.", "The forces are those of the antiferromagnetic state that was calculated, at 0 K. Its spins or orbitals then have less symmetry than the crystal, so the fit averages the force constants over their domains, and misses the harmonic forces by 1.4%. Heat that the spins carry is left out, and so is their scattering of phonons. That scattering would lower the lattice's part, above all where the spins are disordered. In our test at 300 K, MnF₂, MnO and MnTe, and NiO and Fe₂O₃ with a U, came out at 0.7 to 1.4 times their measured conductivities, but Cr₂O₃ at 3.4 times.", "The heat capacity is 2.63 MJ/(m³ K). In displacements as large as classical thermal motion's, the cubic forces are 15% of the harmonic ones. The strongest bonds set that figure, which says little of a loosely held atom. Over all the modes, most of which carry little heat, the phonons' widths are on average 8.0% of their frequencies. Four-phonon collisions make 21% of the scattering of those that carry the heat.", "Half of the heat is carried by phonons below 89 cm⁻¹, and nine tenths below 271, in a spectrum that reaches 962 and whose widest gap runs from 509 to 833. Half is carried by free paths of over 2.2 nm, in modes that hold 3.1% of the heat capacity. Half is carried by phonons that are faster than 2.4 km/s, and half by those that live longer than 0.81 ps. These medians follow whichever modes still carry the heat, so more scattering can raise them.", "By frequency, in steps of 50 cm⁻¹ from zero, the shares of the heat are 25, 32, 21, 7, 5, 3, 2 and 2%, with 5% above 400. By branch, counted from the lowest at each wavevector, the first 6 carry 22, 18, 13, 7, 5 and 5%, and the other 30 together 30%.", "These are the 8 modes with the largest shares of the heat on this mesh of 686 wavevectors, each with its number of equivalent wavevectors, its frequency, speed and lifetime, and their joint share: branch 1 at q = (1/7, 0, 0), ×4, 15 cm⁻¹, 2.1 km/s, 34 ps, 4.3%; branch 3 at q = (1/7, 0, 0), ×4, 39 cm⁻¹, 5.5 km/s, 3.5 ps, 2.9%; branch 3 at q = (1/7, 1/7, 0), ×4, 48 cm⁻¹, 4.7 km/s, 5.2 ps, 2.9%; branch 2 at q = (1/7, 0, 1/7), ×8, 35 cm⁻¹, 3.3 km/s, 3.0 ps, 1.8%; branch 2 at q = (1/7, 0, 0), ×4, 22 cm⁻¹, 3.4 km/s, 5.3 ps, 1.7%; branch 1 at q = (2/7, 1/7, 0), ×8, 45 cm⁻¹, 3.7 km/s, 2.7 ps, 1.5%; branch 1 at q = (2/7, 1/7, 1/7), ×16, 46 cm⁻¹, 3.0 km/s, 1.9 ps, 1.3%; branch 1 at q = (2/7, 0, 0), ×4, 30 cm⁻¹, 2.1 km/s, 14 ps, 1.3%. The modes nearest Γ also stand for the longer waves that the mesh misses, so their shares, and those of the lowest frequencies, depend on the mesh. The four-phonon rates are sampled at random, so the lifetime and share of a mode that is scattered mostly that way can be far off.", "It would be 22% higher without four-phonon scattering, the same with one isotope of each element, and the same by relaxation times, which treat every collision as resisting the flow. Tunnelling between modes gives 37% of it, or 0.61 W/(m K), which is left out of the shares of the heat above. Our own correction for the longest sound waves, which phono3py's mesh samples poorly, gives 5% of the conductivity. In grains of 100 nm, whose walls scatter every phonon, it is 1.61 W/(m K), or 96% as much. That includes 0.61 W/(m K) of tunnelling, which was calculated again with the walls' scattering added to the modes' widths. Of the heat in those grains, tunnelling aside, half is carried below 93 cm⁻¹ and nine tenths below 291, and the lowest three branches carry 50%. With tunnelling, the conductivity within such a grain is 1.63 W/(m K) along a, 1.63 along b and 1.56 along c. Tunnelling isn't calculated again for the mean values without four-phonon scattering and with one isotope of each element, but is held at 0.61 W/(m K).", "By the fitted force constants, the lowest optical mode at Γ is 64 cm⁻¹, moving the atoms mostly perpendicular to c, with 100% of its kinetic energy on O (57% on O1 and 43% on O2); and the lowest mode of the waves that double the cell, at q = (1/2, 0, 1/2), is 65 cm⁻¹, moving the atoms mostly perpendicular to c, with 48% of its kinetic energy on Se (27% on Se1 and 21% on Se2) and 41% on O (22% on O1 and 18% on O2). A mode can be low because its atoms are heavy, so these shares needn't show which atom is held most loosely.", "At 300 K its phonons are strongly damped. Heat then also shifts their frequencies, which is left out, and can change the value by a third or more.", "A separate calculation of its harmonic spectrum, by frozen waves, found no imaginary mode at its own wavevectors."]}, "run_times": {"this_property": ["Drawing of randomly displaced supercells: 3 s on 4 vCPUs (AMD EPYC).", "r²SCAN+U single point, 62 runs (spin-polarised): from 26 s (72 atoms, 2×2×2 k-mesh) to 7.0 min (120 atoms, 12 k-points) on 16 vCPUs, summing to 1.8 h.", "PBEsol+U single point, 4 runs (24 atoms, spin-polarised): from 16 s (18 k-points, light settings) to 36 s (32 k-points) on 4 vCPUs (Intel Xeon), summing to 1.7 min.", "PBEsol+U single point (24 atoms, 144 k-points, spin-polarised): 15 s on 16 vCPUs (AMD EPYC).", "PBEsol+U search for the lowest filling of the orbitals, 2 runs (24 atoms, 16 k-points, spin-polarised, light settings): 18 to 84 s each on 4 vCPUs (Intel Xeon).", "PBEsol+U relaxation (24 atoms, 32 k-points, spin-polarised, 6 steps): 18 s on 16 vCPUs (Intel Xeon).", "PBEsol+U single point with band energies, 2 runs (24 atoms, 144 k-points, spin-polarised): 21 s (bands at 18 k-points) and 25 s (bands at 57 k-points) on 16 vCPUs.", "PBEsol+U DFPT permittivity and Born charges with their ground state (24 atoms, 48 k-points, further k-points of its own for the field's response, spin-polarised): 57 s on 16 vCPUs (AMD EPYC).", "phono3py and FourPhonon, phonon Boltzmann transport with three-phonon scattering and randomly sampled four-phonon processes, after a fit of force constants to given forces (12 atoms, 686 three-phonon q-points): 3.0 min on 16 vCPUs (AMD EPYC).", "Together these used 30 vCPU-hours."]}}